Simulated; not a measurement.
{"formula": "Y12Ru6Bi", "space_group": "Im-3", "property": "orbital make-up of the electronic states", "method": {"name": "r²SCAN, with Löwdin's projections of the states", "program": "our DFT code", "known_error": "In our tests on 61 crystals, our DFT code and VASP agreed within 0.05 eV on a centre and 1 point on a share nine times in ten, but another choice of orbitals often changes a share by 10 to 60% of itself, and typically moves a centre by 0.1 eV, or by 0.3 for an early metal's d and 0.7 for a metal's p."}, "notes": ["Our DFT code projects the states on free atoms' orbitals, made orthogonal by Löwdin's method, and our own script averages over energy, so counts and shares are approximate.", "A shell's centre is the mean energy of the middle 80% of its filled states, over all its element's atoms, and its marks are the means around their 10% and 90% points. Its count includes its share of the bonds, so a formally empty shell has one too.", "Energies are from the Fermi level, and states are counted down to −12 eV, or −17 for Y 4d, Bi 6s and Bi 6p. A shell may have gaps between its marks, so its centre is a mean and needn't be a level. Weight in a distant band can pull a mark far out, and the centre too.", "Densities of states are of both spins, and are converged to about 5%, except beside narrow peaks and in dips. Those at the Fermi level are averaged over about 0.1 eV, so beside a steep edge they take in its tail.", "The rest of the states lies in shells that aren't named, such as most elements' outer s, or in no orbital, as between the atoms. Most metals' empty p shells aren't projected on, so their neighbours' counts and shares take in part of that weight.", "The d shell of Y is wide enough to take in part of the neighbours' states, so its weight in the filled states and at the Fermi level can be too high.", "These states are calculated without spin–orbit coupling, which would split Bi 6p."], "caution": "The crystal's structure or ground state is in some doubt; see the notes after the results.", "values": {"filled_shells": {"Y 4d": {"electrons_per_atom": 2.0, "centre_eV": -1.56, "lower_mark_eV": -3.2, "upper_mark_eV": -0.2}, "Ru 4d": {"electrons_per_atom": 7.5, "centre_eV": -2.0, "lower_mark_eV": -3.3, "upper_mark_eV": -0.6}, "Bi 6s": {"electrons_per_atom": 1.7, "centre_eV": -11.23, "lower_mark_eV": -11.3, "upper_mark_eV": -10.0}, "Bi 6p": {"electrons_per_atom": 3.9, "centre_eV": -2.88, "lower_mark_eV": -3.9, "upper_mark_eV": -1.3}}, "states_at_the_fermi_level_per_eV_per_atom": 0.78, "mean_states_per_eV_per_atom_in_ranges_from_the_fermi_level": {"−1.5 to 0 eV": 1.02, "−0.3 to 0 eV": 0.91, "0 to 0.3 eV": 0.64, "0 to 1.5 eV": 0.86}, "shares_at_the_fermi_level_percent": {"Y 4d": 60, "Ru 4d": 23, "Bi 6p": 1, "the rest": 16}, "states_at_the_fermi_level_per_eV_per_atom_of_its_element": {"Y 4d": 0.74, "Ru 4d": 0.57, "Bi 6s": 0.015, "Bi 6p": 0.18}}, "structure": {"cell": {"a": 9.899}, "sites": [["Y", "24g", 0, 0.1966, 0.2998], ["Ru", "12e", 0.1211, 0, 0.5], ["Bi", "2a", 0, 0, 0]], "relaxed_in": "r²SCAN", "starting_structure": "a calculated one from the Alexandria database"}, "ground_state": {"method": "r²SCAN", "program": "our DFT code", "energy_above_hull_meV_per_atom": 69, "magnetic_order": "ferromagnetic", "kind_of_order_is_decided_in_this_method": false}, "notes_on_the_results": {"notes": ["Within 1.5 eV of the Fermi level the density of states, per eV and atom and averaged over about 0.1 eV, is highest (1.56) at the lower end of that range. Within 1.5 eV of the Fermi level it is lowest (0.25) at +0.50 eV.", "The remaining notes are on the crystal's structure and ground state.", "The magnetic order is undecided, since the lowest states are too close to rank with confidence. DFT often gives a metal weak moments that the real one lacks, so this one's may not be real."]}, "run_times": {"this_property": ["Our DFT code, r²SCAN single point with density of states (19 atoms, 5×5×5 k-mesh, 10×10×10 k-mesh for the density of states, spin-polarised): 2.5 min on 16 vCPUs (Intel Xeon)."]}}